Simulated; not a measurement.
{"what": "Modifying a surface, as before an etch: added Br, on bare Mo(211)", "coverage": "8 Br atoms in the cell, which is 8.3 per nm², or 1 for each (1×1) cell of the unreconstructed face", "series": "The coverage changes, through 1, 2, 4, 6, 8, 12 and 16 in the cell.", "method": "Plane-wave PAW DFT in our DFT code, with a smooth cutoff centred on 570 eV, a shifted 3×4 mesh, a dipole correction, and Gaussian smearing of 0.2 eV, extrapolated to zero. Slabs and gases were relaxed in r²SCAN+rVV10. RPBE and rev-vdW-DF2 are single points on the r²SCAN+rVV10 structures and lattice, and of those only rev-vdW-DF2 has dispersion. The cell keeps the untreated lattice, so a modified layer can be strained. Energies have no zero-point, thermal or spin–orbit terms, and none is a barrier. Each slab's energy had a search for lower electronic states, spin-polarised ones included. Each gas is the lowest of a few shapes, in each functional's own lowest spin, which needn't be the measured ground state.", "starting_surface": "Mo₆₄, over 96.8 Å². The slab was cut from the bulk crystal, with 8 atomic layers. The lowest 3 are held at the bulk's places.", "search": "Basin hopping with short anneals, on the learned potentials PET-MAD-XS and PET-MAD-S (1.6), which have no spin, tried 13,949 structures, with the added atoms on the surface, in its bonds and beneath it. The lowest structures at a lower coverage (repeated at other sites) and with other added elements were also tried here, first on a learned potential. The surface's own atoms could move, but none was added or lost. A structure didn't count if a molecule had come off, if two like added atoms had bonded, if one lay among the held atoms, or if it stood over 6 Å above the starting top. DFT calculated 12 of them and relaxed 4, with PET-MAD-S choosing the optimiser's steps. 4 others went uncalculated, for want of time. The lowest in this cell needn't be the real surface's form, nor one that it can reach.", "known_errors": "This kind's check against measurements passed for structures, and missed for energies and levels. In r²SCAN+rVV10, 25 bond lengths of adatoms on metals, Si and Ge were off by a mean 1.3% (0.03 Å), and the commonest site was right in all 30 layers, though for I on Ni(100) the lowest structure was a rebuilt one, and not the measured overlayer. It overbound H, O, Cl and I on metals by a mean 12% of the bond to the free atom (0.41 eV in 14 cases, against a mark of 8%), and by 28% in the four with a halogen. On those 14, rev-vdW-DF2 erred by 12% and RPBE by 5%. They take the lowest calculated coverage, which can be below the measured one. In r²SCAN+rVV10, eight changes of a work function, ionisation energy or electron affinity were off by a mean 38% (0.51 eV, against a mark of 25%), and 11 of 12 measured signs were right. The largest error was 87% (2.6 eV), for O on diamond, where the search found a rebuilt layer that the real surface needn't have. Against nine measured enthalpies of reactions among main-group gases, the bare electronic energies were off by a mean 2% (0.16 eV) in r²SCAN+rVV10, 8% in RPBE, 5% in rev-vdW-DF2 and 2% in HSE06. Against four of tungsten's fluorides, which also lack spin–orbit coupling, r²SCAN+rVV10 overbound by a mean 7% (0.9 eV). Removal energies haven't been checked against measurements, and aren't etch rates. They can jump by several eV between coverages, with how well the hole heals. Of about 1,600 whose remaining atoms another calculation also reached, a fifth were over 10% lower with the rest in its lowest known form. RPBE's removal energies can be far below the others'. In one test each on Si, TiN and HfO₂, relaxing the slabs in RPBE at its own volume raised them by 1, 5 and 19% (up to 0.65 eV), which closed under a fifth of that difference. A second search, twice as hard and from another seed, ended over 0.05 eV a cell above or below the first in 3 of 78 plain overlayers, and in 33 of 76 rebuilt layers. Those 33 differed by a median 3% of the mean reaction energy (0.04 eV), and four by over 10%. On the same structures and one k-point, VASP differed from our DFT code by a mean 0.7% in both 173 reaction energies (0.01 eV) and 100 removal energies (0.03 eV).", "doubts": ["Some of these results are doubtful; see the notes after them."], "lowest_structure_in_r²SCAN+rVV10": "The added atoms lie on the surface, and break none of its back bonds.", "reaction_energies_eV (negative is downhill)": [{"reaction": "1/2 Br₂(g) → Br(surface)", "mean_from_the_starting_surface": {"r²SCAN+rVV10": -2.92, "RPBE": -2.11, "rev-vdW-DF2": -2.65}, "methods_on_its_sign": "they agree", "mean_from_6_to_8_in_the_cell": {"r²SCAN+rVV10": -2.46, "RPBE": -1.46, "rev-vdW-DF2": -2.2}}, {"reaction": "Br(g) → Br(surface)", "mean_from_the_starting_surface": {"r²SCAN+rVV10": -4.09, "RPBE": -3.23, "rev-vdW-DF2": -3.89}, "methods_on_its_sign": "they agree"}, {"reaction": "HBr(g) → Br(surface) + 1/2 H₂(g)", "mean_from_the_starting_surface": {"r²SCAN+rVV10": -2.4, "RPBE": -1.64, "rev-vdW-DF2": -2.21}, "methods_on_its_sign": "they agree"}], "taking_off_an_atom": {"about": "The energy to take one atom of the surface into the gas, alone or with ligands from within 5 Å. PET-MAD-S ranked up to 12 unlike atoms that have enough within that reach, mostly with only their own and the nearest others, and DFT relaxed what the easiest of those left behind. That had no further search, so each value is an upper bound on its reaction's energy in this cell. A lone atom was taken from a modified site. Bonds and moves are net changes, since a like atom can drop into the hole. Only these products were tried.", "from_this_surface": [{"leaves_as": "Mo(g)", "its_unpaired_electrons_in_r²SCAN+rVV10": 6, "energy_eV": {"r²SCAN+rVV10": 6.92, "RPBE": 6.48, "rev-vdW-DF2": 7.62}, "methods_on_the_sign": "they agree", "bonds_cut": {"Mo–Mo": 5, "Mo–Br": 2}, "net_bonds_gained_by_the_rest": {"Mo–Br": 2}, "atoms_tried": 3, "largest_move_of_the_rest_Å": 1.03}, {"leaves_as": "MoBr₄(g)", "its_unpaired_electrons_in_r²SCAN+rVV10": 2, "energy_eV": {"r²SCAN+rVV10": 8.56, "RPBE": 4.91, "rev-vdW-DF2": 8.14}, "methods_on_the_sign": "they agree", "bonds_cut": {"Mo–Mo": 5, "Mo–Br": 8}, "net_bonds_gained_by_the_rest": {"Mo–Br": -2}, "its_ligands": "It had 2 of its 4 ligands, and took 2 from other atoms.", "atoms_tried": 4, "largest_move_of_the_rest_Å": 1.8, "doubts": ["Some of these results are doubtful; see the notes after them."], "with_the_rest_in_its_lowest_known_form": {"about": "Another calculation reached a lower structure of the remaining atoms, by taking Mo off the surface with added Br (4 in the cell). Getting there from this one may take several hops, which weren't calculated.", "energy_eV": {"r²SCAN+rVV10": 7.85, "RPBE": 4.28, "rev-vdW-DF2": 7.43}, "doubts": ["Some of these results are doubtful; see the notes after them."], "notes_on_the_results": {"doubts": ["It's magnetic in r²SCAN+rVV10 (1.1 μB over all atoms) but hardly or not at all in RPBE, so that may be r²SCAN's known excess of magnetism."]}}, "notes_on_the_results": {"doubts": ["It's magnetic in r²SCAN+rVV10 (1.0 μB over all atoms) but hardly or not at all in RPBE, so that may be r²SCAN's known excess of magnetism."]}}, {"leaves_as": "MoBr₅(g)", "its_unpaired_electrons_in_r²SCAN+rVV10": 1, "energy_eV": {"r²SCAN+rVV10": 11.06, "RPBE": 6.89, "rev-vdW-DF2": 10.17}, "methods_on_the_sign": "they agree", "bonds_cut": {"Mo–Br": 11, "Mo–Mo": 5}, "net_bonds_gained_by_the_rest": {"Mo–Br": -1}, "its_ligands": "It had 2 of its 5 ligands, and took 3 from other atoms.", "atoms_tried": 3, "largest_move_of_the_rest_Å": 1.84, "doubts": ["Some of these results are doubtful; see the notes after them."], "notes_on_the_results": {"doubts": ["It's magnetic in r²SCAN+rVV10 (1.2 μB over all atoms) but hardly or not at all in RPBE, so that may be r²SCAN's known excess of magnetism."]}}], "from_the_starting_surface": [{"leaves_as": "Mo(g)", "its_unpaired_electrons_in_r²SCAN+rVV10": 6, "energy_eV": {"r²SCAN+rVV10": 7.0, "RPBE": 6.47, "rev-vdW-DF2": 7.65}, "methods_on_the_sign": "they agree", "bonds_cut": {"Mo–Mo": 5}, "atoms_tried": 3, "largest_move_of_the_rest_Å": 0.06, "doubts": ["Some of these results are doubtful; see the notes after them."], "notes_on_the_results": {"doubts": ["It's magnetic in r²SCAN+rVV10 (1.6 μB over all atoms) but hardly or not at all in RPBE, so that may be r²SCAN's known excess of magnetism.", "In r²SCAN+rVV10 the program warned of: unconfirmed state.", "In RPBE the program warned of: unconfirmed state.", "In rev-vdW-DF2 the program warned of: unconfirmed state."]}}]}, "the_modified_layer": {"about": "All in r²SCAN+rVV10, as means over each group. For the surface's own atoms, two numbers are the values before and after the modification. Bonds are judged by distance. A back bond joins two of the starting surface's atoms, other than H and terminal groups, and counts as broken once it's 25% longer or another atom has gone into it. ICOHP (more negative for a stronger covalent bond, and not a bond energy) and the bond order ICOBI come from our DFT code's own, still provisional projection, and compare only between bonds of the same elements. Bader's charges are left out where their basins are in doubt. Löwdin's depend on the projection, and show only trends.", "added_atoms": [{"atoms": "4 Br, bonded to 3 Mo", "height_over_those_Å": 1.92, "Bader_charge_e": -0.51, "Löwdin_charge_e": -0.15, "Br–Mo": {"length_Å": 2.686, "range_Å": [2.62, 2.76], "ICOHP_eV": -1.83, "ICOBI": 0.29}}, {"atoms": "4 Br, bonded to 2 Mo", "height_over_those_Å": 2.2, "Bader_charge_e": -0.53, "Löwdin_charge_e": -0.28, "Br–Mo": {"length_Å": 2.621, "ICOHP_eV": -2.35, "ICOBI": 0.38}}], "lowest_and_highest_added_atom_over_the_starting_top_Å": [1.63, 2.28], "mean_distance_to_the_nearest_like_added_atom_Å": {"Br": 3.52}, "the_surface's_atoms": [{"atoms": "4 Mo, bonded to 1 Br of the added atoms", "rise_Å": 0.04, "Bader_charge_e": [0.05, 0.19], "change_of_Löwdin_charge_e": 0.09, "back_bonds_an_atom": {"before": 7.0, "kept": 7.0}, "kept_back_bonds": {"to": "Mo", "length_Å": [2.704, 2.73], "ICOHP_eV": [-2.13, -2.03], "ICOBI": [0.56, 0.528]}}, {"atoms": "8 Mo, bonded to 2 Br of the added atoms", "rise_Å": 0.07, "Bader_charge_e": [-0.16, 0.28], "change_of_Löwdin_charge_e": 0.18, "back_bonds_an_atom": {"before": 5.0, "kept": 5.0}, "kept_back_bonds": {"to": "Mo", "length_Å": [2.644, 2.682], "ICOHP_eV": [-2.58, -2.3], "ICOBI": [0.743, 0.646]}}], "broken_back_bonds_in_the_cell": 0, "the_cell's_net_and_summed_absolute_moments_μB": {"before": [0.0, 1.5]}}, "levels_eV": {"work_function_before_and_after": {"r²SCAN+rVV10": [4.2, 4.75], "RPBE": [3.93, 4.5], "rev-vdW-DF2": [4.35, 4.81]}, "its_change": {"r²SCAN+rVV10": 0.55, "RPBE": 0.57, "rev-vdW-DF2": 0.46}}, "other_structures": {"others_that_r²SCAN+rVV10_relaxed_to_within_0.01_to_0.2_eV_a_cell": 0, "some_with_other_sites_or_bonds (which needn't be the next lowest)": [{"r²SCAN+rVV10_energy_above_this_one_eV_a_cell": 1.99, "added_atoms": "4 Br bonded to 2 Mo; 3 Br bonded to 3 Mo; 1 Br bonded to 4 Mo. Broken bonds of the surface's own: 4. New ones: 3."}]}, "structure": {"about": "Relaxed in r²SCAN+rVV10, in Cartesian Å, and without its 32 deepest atoms.", "cell": [[10.891, 0.0, 0.0], [0.0, 8.893, 0.0], [0.0, 0.0, 28.0]], "added": ["Br 4.95 8.34 13.06", "Br 10.39 3.89 13.06", "Br 10.39 8.34 13.06", "Br 4.94 3.89 13.06", "Br 7.64 1.61 12.41", "Br 2.20 6.05 12.41", "Br 2.20 1.61 12.41", "Br 7.64 6.05 12.41"], "others": ["Mo 0.84 4.41 10.87", "Mo 6.28 8.86 10.87", "Mo 0.84 8.86 10.87", "Mo 6.28 4.42 10.87", "Mo 3.68 0.04 10.84", "Mo 9.13 4.49 10.84", "Mo 3.68 4.49 10.84", "Mo 9.13 0.04 10.84", "Mo 7.28 6.70 9.74", "Mo 1.83 6.70 9.74", "Mo 7.28 2.25 9.74", "Mo 1.83 2.25 9.74", "Mo 10.02 6.65 9.66", "Mo 4.57 2.20 9.66", "Mo 4.57 6.65 9.66", "Mo 10.02 2.20 9.66", "Mo 5.52 0.00 8.40", "Mo 5.52 4.45 8.40", "Mo 0.07 4.45 8.40", "Mo 0.07 0.00 8.40", "Mo 8.21 4.45 8.38", "Mo 2.76 4.45 8.38", "Mo 8.21 0.00 8.38", "Mo 2.76 0.00 8.38", "Mo 3.66 2.23 7.17", "Mo 9.10 6.68 7.17", "Mo 9.10 2.23 7.17", "Mo 3.66 6.68 7.17", "Mo 6.38 2.23 7.14", "Mo 0.93 6.68 7.14", "Mo 0.93 2.23 7.14", "Mo 6.38 6.68 7.14"]}, "notes_on_the_results": {"doubts": ["Of the starting surface: It's magnetic in r²SCAN+rVV10 (1.5 μB over all atoms) but hardly or not at all in RPBE, so that may be r²SCAN's known excess of magnetism."]}, "run_times": ["r²SCAN+rVV10 relaxation of the starting surface in our DFT code, with other functionals' single points (64 atoms): 2,673 s on 32 vCPUs (AMD EPYC).", "r²SCAN+rVV10 relaxations of a gas in our DFT code, with other functionals' single points, 7 runs (1 to 6 atoms): 29 to 1,034 s each on 8 vCPUs (AMD EPYC).", "relaxations with the treatment undone, on the learned potential PET-MAD-S (1.6): 40 s on 32 vCPUs (AMD EPYC 9755).", "r²SCAN+rVV10 relaxations of the surfaces that products leave behind, in our DFT code, with other functionals' single points, 2 runs (63 to 66 atoms): 2,198 to 8,120 s each on 32 vCPUs (AMD EPYC, Intel Xeon).", "basin hopping on the learned potentials PET-MAD-XS and PET-MAD-S (1.6), 2 runs (72 atoms): 809 to 1,179 s each on 16 vCPUs (AMD EPYC, Intel Xeon).", "r²SCAN+rVV10 relaxations of a coverage's candidates in our DFT code, with other functionals' single points (72 atoms): 17,016 s on 32 vCPUs (AMD EPYC).", "relaxations with a learned potential, and not DFT, 3 runs (72 atoms): 1 to 2 s each on one shared H100."]}